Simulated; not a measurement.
{"formula": "BS", "space_group": "R-3m", "property": "one free layer's structure and bands, and the energy to peel it off the crystal", "method": {"name": "r²SCAN+rVV10, with HSE06 for the gap that is marked so", "program": "dft", "known_error": "In our tests its exfoliation energies lay within the wide scatter of measurements for three crystals and 35% under the one measurement for a fourth, the gaps of 11 monolayers were on average a fifth narrower than tunnelling spectra give on a substrate (which itself narrows them), and the ionisation energies of three dichalcogenides were within 0.15 eV of the usual values on a substrate, so that with the narrow gaps their affinities came out 0.4 to 0.6 eV too large, while wide-gap BN's ionisation energy was 1.5 eV too small. Those tests were all without HSE06."}, "notes": ["Here k is in the reciprocal vectors of the layer's cell.", "The layer's values leave out spin–orbit coupling.", "The shortest contact between the crystal's layers is S–S.", "The layer was relaxed with about 14 Å of vacuum between its images, keeping its symmetry, and wasn't tested for distortions or unstable vibrations. Its cell is converged to about 0.3% by its stress, with any steps made between relaxations in fixed cells.", "The space group and the ground state are the bulk crystal's, as are the sizes of the errors in the later notes, though their warnings about the method hold for the layer too.", "The remaining notes are on the crystal's structure and ground state.", "The gap in r²SCAN+rVV10 is typically 20 to 30% too narrow, by our tests."], "caution": "Some of these results are doubtful; see the notes after them.", "values": {"exfoliation_energy_meV_per_Å2": 18.2, "exfoliation_energy_meV_per_atom": 37, "layer_band_gap_eV": 3.25, "layer_gap_is_direct": false, "layer_least_direct_gap_eV": 3.82, "layer_valence_top_at": "a point near k = (0.05, 0.03)", "layer_conduction_bottom_at": "M", "layer_band_gap_hse06_eV": 3.98, "layer_ionisation_energy_eV": 6.13, "layer_electron_affinity_eV": 2.88, "layer_magnetic_order": "none", "layer_thickness_between_outermost_nuclei_Å": 3.37, "layer_strain_when_freed_percent": 0.0, "layer_spacing_in_the_crystal_Å": 6.82, "shortest_contact_between_layers_Å": 3.87}, "structure": {"free_layer": {"layer_group_in_its_standard_setting": "p-3m1", "cell": {"a": 3.05, "b": 3.05, "gamma": 120.0}, "columns": ["element", "x", "y", "height_Å"], "atoms": [["B", 0.0, 0.0, -0.849], ["B", 0.0, 0.0, 0.849], ["S", 0.6667, 0.3333, -1.684], ["S", 0.3333, 0.6667, 1.684]], "relaxed_in": "r²SCAN+rVV10"}, "bulk_crystal": {"cell": {"a": 3.05, "c": 20.446}, "sites": [["B", "6c", 0, 0, 0.0415], ["S", "6c", 0, 0, 0.251]], "relaxed_in": "r²SCAN+rVV10", "starting_structure": "a calculated one from the Open Quantum Materials Database"}}, "ground_state": {"method": "r²SCAN+rVV10", "program": "dft", "energy_above_hull_meV_per_atom": 0, "magnetic_order": "none"}, "notes_on_the_results": {"notes": ["Where the edges lie is less sure than the gap, since other valleys may come close.", "In HSE06, by the DFT code, at the same positions and without spin–orbit coupling, the layer's gap is 3.98 eV, indirect by 0.61 eV. The crystal's gap in HSE06 is 2.95 eV.", "The remaining notes are on the crystal's structure and ground state.", "The crystal's relaxation began in space group C2/m with 4 atoms in the primitive cell, and ended within 0.03 Å of the higher symmetry of space group R-3m."]}, "run_times": {"this_property": ["r²SCAN+rVV10 single point, 6 runs (4 atoms): from 4 s to 7 s (both of those: 256 k-points) on 4 vCPUs (AMD EPYC), summing to 35 s.", "r²SCAN+rVV10 relaxation in a fixed cell, 2 runs (4 atoms, 64 k-points, cell with vacuum): 4 s (2 steps) and 7 s (3 steps) on 4 vCPUs (AMD EPYC).", "r²SCAN+rVV10 single point with band energies, 3 runs (4 atoms, 64 k-points, cell with vacuum): from 5 s (bands at 12 k-points) to 8 s (bands at 71 k-points) on 4 vCPUs (AMD EPYC), summing to 20 s.", "HSE06 single point with band energies, 2 runs (4 atoms, bands at 3 k-points): 7 s (36 k-points, cell with vacuum) and 7 s (200 k-points) on 16 vCPUs (AMD EPYC).", "Together these used 8.1 vCPU-minutes."]}}